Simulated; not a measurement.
{"formula": "V3O7", "space_group": "C2/c", "property": "magnetic ground state among collinear orders", "method": {"name": "r²SCAN+U (U = 1 eV on V)", "program": "dft", "known_error": "On oxides and halides with a U in our tests, it told rightly whether a magnet has a net moment or is an antiferromagnet in 158 of 184, missed measured ordered moments by 0.3 μB on average, and gave an order to 10 of 11 that really have none."}, "notes": ["The moments are spins alone, and a site's is that within a sphere whose radius is about 0.4 of its atom's shortest bond.", "A label such as V1 counts that element's sites, in the structure's order.", "A U can give moments to a compound with one d electron that really has none, as it does the metal SrVO₃, and VO₂, whose ions really pair."], "caution": "Some of these results are doubtful; see the notes after them.", "structure": {"cell": {"a": 22.072, "b": 3.654, "c": 18.294, "beta": 95.72}, "sites": [["V", "4e", 0, 0.1915, 0.25], ["V", "8f", 0.0315, 0.2515, 0.4445], ["V", "8f", 0.1614, 0.2543, 0.2542], ["V", "8f", 0.1702, 0.2455, 0.6241], ["V", "8f", 0.195, 0.1861, 0.4404], ["O", "4e", 0, 0.7456, 0.25], ["O", "8f", 0.0026, 0.2481, 0.1405], ["O", "8f", 0.0238, 0.2501, 0.9744], ["O", "8f", 0.0891, 0.251, 0.2668], ["O", "8f", 0.1019, 0.2442, 0.5906], ["O", "8f", 0.1058, 0.2462, 0.4362], ["O", "8f", 0.1722, 0.2467, 0.7311], ["O", "8f", 0.183, 0.2536, 0.1529], ["O", "8f", 0.1929, 0.2603, 0.9395], ["O", "8f", 0.204, 0.2516, 0.3348], ["O", "8f", 0.2137, 0.2528, 0.5483]], "relaxed_in": "r²SCAN+U (U = 1 eV on V)", "starting_structure": "a calculated one from the Materials Project"}, "values": {"magnetic_order": "ferromagnetic", "kind_of_order_is_decided_in_this_method": false, "net_moment_μB_per_formula_unit": 1.0, "magnetisation_T": 0.095, "site_moments_μB": {"V1": 0.7, "V2": 0.04, "V3": 0.05, "V5": 0.71, "O1": -0.12, "O9": -0.11}, "list_of_orders": [{"order": "spins opposed in none of the V5–V5 pairs at 3.13 Å, none of the V1–V1 pairs at 3.65 Å, none of the V5–V5 pairs at 3.65 Å, none of the V1–V5 pairs at 5.26 Å and all at 7.57 Å", "energy_meV_per_magnetic_atom": -0.1}, {"order": "parallel spins", "energy_meV_per_magnetic_atom": 0}, {"order": "spins opposed in none of the V5–V5 pairs at 3.13 Å, none of the V1–V1 pairs at 3.65 Å, none of the V5–V5 pairs at 3.65 Å, half of the V1–V5 pairs at 5.26 Å and half at 7.57 Å", "energy_meV_per_magnetic_atom": 1.0}, {"order": "spins opposed in none of the V5–V5 pairs at 3.13 Å, all of the V1–V1 pairs at 3.65 Å, all of the V5–V5 pairs at 3.65 Å, none of the V1–V5 pairs at 5.26 Å and half at 7.57 Å", "energy_meV_per_magnetic_atom": 1.6}]}, "ground_state": {"method": "r²SCAN+U", "program": "dft", "energy_above_hull_meV_per_atom": 0}, "notes_on_the_results": {"notes": ["By their coarse meshes of k-points, the list's energies can be several meV off.", "The magnetic order is undecided, since the lowest states are too close to rank with confidence. One of them has opposed spins and no net moment, and the values are for another. The pairs that O bridges at over 140° are V–O–V at 3.65 Å (177 to 180°).", "This is the lowest state found from 20 collinear starts. The list's distances and energies, per magnetic atom, are from rougher runs with fewer k-points, on the structure relaxed from parallel spins. With the full k-points, and relaxed only where that promised a gain, the best other state lies within 0.1 meV per magnetic atom of it. The gap depends on the order: in r²SCAN+U and on the same k-points, another state, with opposed spins and no net moment, has a gap that is 0.07 eV wider. In the rougher runs, an opposed order at +3.1 meV per magnetic atom has a gap in r²SCAN+U that is 0.23 eV wider than parallel spins'. The list leaves out further states, from +1.7 up. The atoms that count as magnetic here are 1/3 of the V.", "The electrons with a U may settle in several states, and this is the lowest that a search found in this cell."]}}